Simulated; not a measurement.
{"formula": "LaSe", "space_group": "Fm-3m", "property": "relaxed structure and ground state", "method": {"name": "rVV10", "program": "VASP 6.6.1", "in_general": "The crystal is relaxed with density functional theory in VASP, a plane-wave PAW code, using rVV10, a nonlocal van der Waals functional, with spin. DFT starts from a learned potential's guess (PET-MAD or PET-OMat) where that lies near the starting structure, and from the starting structure too where the guess goes far. A few collinear magnetic orders are tried wherever a moment survives, and the relaxation keeps the starting symmetry unless such an order lowers it. All this is at 0 K, for perfectly ordered crystals, without zero-point energy, spin–orbit coupling or a Hubbard U. VASP gives the energies, forces and stresses, and our own optimiser moves the atoms and the cell, with the stress corrected for the finite cutoff."}, "structure": {"cell": {"a": 6.159}, "sites": [["La", "4a", 0, 0, 0], ["Se", "4b", 0.5, 0.5, 0.5]], "relaxed_in": "rVV10", "starting_structure": "a measured one from the Crystallography Open Database", "before_relaxation": {"space_group": "Fm-3m", "cell": {"a": 6.044}, "sites": [["La", "4a", 0, 0, 0], ["Se", "4b", 0.5, 0.5, 0.5]]}}, "values": {"volume_Å3_per_atom": 29.21, "density_g_per_cm3": 6.19, "formation_energy_eV_per_atom": -1.967, "band_gap_eV": 0.0, "magnetic_order": "none"}, "measured": ["Measured at an unlisted temperature: a = 6.044 Å (Inorganic Materials (USSR) 5, 217, 1969; COD 1539378). The relaxed volume is 5.8% larger."], "notes_on_the_results": {"notes": ["Relaxed LaSe: space group Fm-3m, 2 atoms in the primitive cell, 29.21 Å³ per atom, 6.19 g/cm³", "Neighbours: La has 6 Se at 3.08 Å [LaSe₆ octahedron]. Se has 6 La at 3.08 Å.", "Formation energy: −1.967 eV per atom, from double hcp La (space group P6_3/mmc) and trigonal Se (space group P3_121).", "Magnetism: no moments. No lower state came from starting with parallel spins.", "Band gap (rVV10): none, so it is a metal. The density of states at the Fermi level, averaged over about 0.1 eV, is 0.70 per eV per atom."]}, "run_times": {"this_calculation": ["VASP, rVV10 single point, 3 runs (2 atoms, light settings): from 12 s (5×5×5 k-mesh, spin-polarised) to 25 s (9×9×9 k-mesh, spin-polarised) on 16 vCPUs, summing to 49 s.", "The learned potential PET-OMat, finite-difference Hessian to precondition DFT's relaxation, 2 runs (2 atoms): 10 s each on 4 vCPUs (AMD EPYC).", "VASP, rVV10 relaxation, 2 runs (2 atoms, 3 steps): 28 s (12×12×12 k-mesh) and 35 s (9×9×9 k-mesh) on 16 vCPUs.", "VASP, rVV10 single point with band energies (2 atoms, 9×9×9 k-mesh, bands at 72 k-points): 26 s on 16 vCPUs (Intel Xeon).", "Together these used 38 vCPU-minutes."]}}